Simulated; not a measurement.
{"formula": "Ba2CaMgAl2F14", "space_group": "C2/c", "property": "infrared spectrum", "method": {"name": "r²SCAN, from the harmonic vibrations at Γ and the Born charges", "program": "dft", "known_error": "In our tests of r²SCAN on 200 measured infrared and Raman lines of 41 crystals, half of the frequencies were within 1.6% and nine in ten within 7%, soft ones worst, but no intensity was compared with a measurement."}, "notes": ["By symmetry, the optical modes are 28Ag + 29Bg, seen in Raman spectra alone; and 30Au + 30Bu, seen in infrared spectra alone.", "Only a few kinds of bond are examined in naming a mode's motion, so it may also stretch others.", "The lines are at their harmonic, transverse frequencies. Stability away from Γ wasn't calculated. Intensities are areas, averaged over directions and for a mole of the formula as it's written. A relative one has the largest as 100, and is null where symmetry forbids the line. Brackets give the direction of the field that is absorbed. Only the main shares of the kinetic energy are given.", "The remaining notes are on the crystal's structure and ground state.", "The gap of a halide in r²SCAN is typically 25 to 35% too narrow, by our tests."], "values": {"infrared_active_lines": 60, "strongest_line_cm-1": 639, "its_intensity_km_per_mol": 846, "total_intensity_km_per_mol": 5644, "highest_polar_longitudinal_frequency_cm-1": 714, "lines": [{"frequency_cm-1": 49, "symmetry": "Au (∥ b)", "relative_intensity": 1, "raman_active": false, "kinetic_energy": "F 46%, Ba 42%"}, {"frequency_cm-1": 52, "symmetry": "Bu (⊥ b)", "relative_intensity": 1, "raman_active": false, "kinetic_energy": "Ba 55%, F 35%"}, {"frequency_cm-1": 58, "symmetry": "Bg", "relative_intensity": null, "raman_active": true, "kinetic_energy": "Ba 57%, F 28%"}, {"frequency_cm-1": 63, "symmetry": "Ag", "relative_intensity": null, "raman_active": true, "kinetic_energy": "Ba 76%, F 16%"}, {"frequency_cm-1": 76, "symmetry": "Bg", "relative_intensity": null, "raman_active": true, "kinetic_energy": "Ba 91%"}, {"frequency_cm-1": 81, "symmetry": "Bu (⊥ b)", "relative_intensity": 5, "raman_active": false, "kinetic_energy": "F 52%, Ba 39%"}, {"frequency_cm-1": 82, "symmetry": "Ag", "relative_intensity": null, "raman_active": true, "kinetic_energy": "Ba 71%, F 25%"}, {"frequency_cm-1": 83, "symmetry": "Au (∥ b)", "relative_intensity": 0, "raman_active": false, "kinetic_energy": "Ba 70%, F 25%"}, {"frequency_cm-1": 87, "symmetry": "Bg", "relative_intensity": null, "raman_active": true, "kinetic_energy": "Ba 85%"}, {"frequency_cm-1": 91, "symmetry": "Ag", "relative_intensity": null, "raman_active": true, "kinetic_energy": "Ba 91%"}, {"frequency_cm-1": 94, "symmetry": "Au (∥ b)", "relative_intensity": 18, "raman_active": false, "kinetic_energy": "Ba 53%, F 36%"}, {"frequency_cm-1": 99, "symmetry": "Bg", "relative_intensity": null, "raman_active": true, "kinetic_energy": "F 85%"}, {"frequency_cm-1": 100, "symmetry": "Bu (⊥ b)", "relative_intensity": 15, "raman_active": false, "kinetic_energy": "F 56%, Ba 36%"}, {"frequency_cm-1": 102, "symmetry": "Au (∥ b)", "relative_intensity": 0, "raman_active": false, "kinetic_energy": "F 48%, Ba 47%"}, {"frequency_cm-1": 108, "symmetry": "Bu (⊥ b)", "relative_intensity": 12, "raman_active": false, "kinetic_energy": "F 63%, Ba 29%"}, {"frequency_cm-1": 108, "symmetry": "Ag", "relative_intensity": null, "raman_active": true, "kinetic_energy": "F 56%, Ba 32%"}, {"frequency_cm-1": 114, "symmetry": "Ag", "relative_intensity": null, "raman_active": true, "kinetic_energy": "F 80%"}, {"frequency_cm-1": 122, "symmetry": "Bg", "relative_intensity": null, "raman_active": true, "kinetic_energy": "F 69%"}, {"frequency_cm-1": 128, "symmetry": "Bg", "relative_intensity": null, "raman_active": true, "kinetic_energy": "F 80%"}, {"frequency_cm-1": 131, "symmetry": "Au (∥ b)", "relative_intensity": 0, "raman_active": false, "kinetic_energy": "F 81%"}, {"frequency_cm-1": 133, "symmetry": "Bu (⊥ b)", "relative_intensity": 3, "raman_active": false, "kinetic_energy": "F 62%, Ca 18%"}, {"frequency_cm-1": 137, "symmetry": "Bu (⊥ b)", "relative_intensity": 22, "raman_active": false, "kinetic_energy": "F 63%, Ba 32%"}, {"frequency_cm-1": 139, "symmetry": "Ag", "relative_intensity": null, "raman_active": true, "kinetic_energy": "F 92%"}, {"frequency_cm-1": 140, "symmetry": "Bg", "relative_intensity": null, "raman_active": true, "kinetic_energy": "F 77%"}, {"frequency_cm-1": 149, "symmetry": "Au (∥ b)", "relative_intensity": 1, "raman_active": false, "kinetic_energy": "F 84%"}, {"frequency_cm-1": 150, "symmetry": "Bu (⊥ b)", "relative_intensity": 6, "raman_active": false, "kinetic_energy": "F 83%"}, {"frequency_cm-1": 150, "symmetry": "Ag", "relative_intensity": null, "raman_active": true, "kinetic_energy": "F 88%"}, {"frequency_cm-1": 158, "symmetry": "Au (∥ b)", "relative_intensity": 1, "raman_active": false, "kinetic_energy": "F 78%"}, {"frequency_cm-1": 160, "symmetry": "Bg", "relative_intensity": null, "raman_active": true, "kinetic_energy": "F 76%"}, {"frequency_cm-1": 161, "symmetry": "Ag", "relative_intensity": null, "raman_active": true, "kinetic_energy": "F 91%"}, {"frequency_cm-1": 161, "symmetry": "Au (∥ b)", "relative_intensity": 0, "raman_active": false, "kinetic_energy": "F 71%"}, {"frequency_cm-1": 169, "symmetry": "Bg", "relative_intensity": null, "raman_active": true, "kinetic_energy": "F 90%"}, {"frequency_cm-1": 170, "symmetry": "Ag", "relative_intensity": null, "raman_active": true, "kinetic_energy": "F 79%"}, {"frequency_cm-1": 183, "symmetry": "Bu (⊥ b)", "relative_intensity": 4, "raman_active": false, "kinetic_energy": "Ca 47%, F 42%"}, {"frequency_cm-1": 190, "symmetry": "Bg", "relative_intensity": null, "raman_active": true, "kinetic_energy": "F 60%, Ca 32%"}, {"frequency_cm-1": 193, "symmetry": "Bu (⊥ b)", "relative_intensity": 6, "raman_active": false, "kinetic_energy": "F 82%"}, {"frequency_cm-1": 196, "symmetry": "Bu (⊥ b)", "relative_intensity": 6, "raman_active": false, "kinetic_energy": "F 80%"}, {"frequency_cm-1": 197, "symmetry": "Au (∥ b)", "relative_intensity": 1, "raman_active": false, "kinetic_energy": "F 78%"}, {"frequency_cm-1": 197, "symmetry": "Bg", "relative_intensity": null, "raman_active": true, "kinetic_energy": "F 76%, Ca 21%"}, {"frequency_cm-1": 202, "symmetry": "Ag", "relative_intensity": null, "raman_active": true, "kinetic_energy": "F 65%, Ca 28%"}, {"frequency_cm-1": 202, "symmetry": "Au (∥ b)", "relative_intensity": 16, "raman_active": false, "kinetic_energy": "F 64%, Ca 16%, Mg 15%"}, {"frequency_cm-1": 208, "symmetry": "Bu (⊥ b)", "relative_intensity": 18, "raman_active": false, "kinetic_energy": "F 67%, Ca 26%"}, {"frequency_cm-1": 211, "symmetry": "Au (∥ b)", "relative_intensity": 16, "raman_active": false, "kinetic_energy": "F 70%, Ca 26%"}, {"frequency_cm-1": 212, "symmetry": "Bg", "relative_intensity": null, "raman_active": true, "kinetic_energy": "F 65%, Ca 26%"}, {"frequency_cm-1": 216, "symmetry": "Ag", "relative_intensity": null, "raman_active": true, "kinetic_energy": "F 72%, Ca 24%"}, {"frequency_cm-1": 232, "symmetry": "Ag", "relative_intensity": null, "raman_active": true, "kinetic_energy": "F 90%"}, {"frequency_cm-1": 237, "symmetry": "Bu (⊥ b)", "relative_intensity": 2, "raman_active": false, "kinetic_energy": "F 90%"}, {"frequency_cm-1": 237, "symmetry": "Au (∥ b)", "relative_intensity": 0, "raman_active": false, "kinetic_energy": "F 90%"}, {"frequency_cm-1": 242, "symmetry": "Bg", "relative_intensity": null, "raman_active": true, "kinetic_energy": "F 87%"}, {"frequency_cm-1": 248, "symmetry": "Bu (⊥ b)", "relative_intensity": 1, "raman_active": false, "kinetic_energy": "F 84%"}, {"frequency_cm-1": 250, "symmetry": "Au (∥ b)", "relative_intensity": 0, "raman_active": false, "kinetic_energy": "F 85%"}, {"frequency_cm-1": 250, "symmetry": "Bg", "relative_intensity": null, "raman_active": true, "kinetic_energy": "F 80%, Ca 16%"}, {"frequency_cm-1": 254, "symmetry": "Ag", "relative_intensity": null, "raman_active": true, "kinetic_energy": "F 97%"}, {"frequency_cm-1": 257, "symmetry": "Bg", "relative_intensity": null, "raman_active": true, "kinetic_energy": "F 94%"}, {"frequency_cm-1": 261, "symmetry": "Bu (⊥ b)", "relative_intensity": 2, "raman_active": false, "kinetic_energy": "F 85%"}, {"frequency_cm-1": 261, "symmetry": "Au (∥ b)", "relative_intensity": 9, "raman_active": false, "kinetic_energy": "F 81%"}, {"frequency_cm-1": 263, "symmetry": "Ag", "relative_intensity": null, "raman_active": true, "kinetic_energy": "F 86%"}, {"frequency_cm-1": 291, "symmetry": "Ag", "relative_intensity": null, "raman_active": true, "kinetic_energy": "F 94%"}, {"frequency_cm-1": 292, "symmetry": "Au (∥ b)", "relative_intensity": 3, "raman_active": false, "kinetic_energy": "F 56%, Mg 39%"}, {"frequency_cm-1": 301, "symmetry": "Bu (⊥ b)", "relative_intensity": 10, "raman_active": false, "kinetic_energy": "F 73%, Mg 23%"}, {"frequency_cm-1": 312, "symmetry": "Bg", "relative_intensity": null, "raman_active": true, "kinetic_energy": "F 82%, Ca 16%"}, {"frequency_cm-1": 313, "symmetry": "Bu (⊥ b)", "relative_intensity": 0, "raman_active": false, "kinetic_energy": "F 58%, Mg 34%"}, {"frequency_cm-1": 320, "symmetry": "Au (∥ b)", "relative_intensity": 1, "raman_active": false, "kinetic_energy": "F 73%, Mg 21%"}, {"frequency_cm-1": 328, "symmetry": "Bg", "relative_intensity": null, "raman_active": true, "kinetic_energy": "F 98%"}, {"frequency_cm-1": 333, "symmetry": "Bu (⊥ b)", "relative_intensity": 15, "raman_active": false, "kinetic_energy": "F 81%"}, {"frequency_cm-1": 336, "symmetry": "Bu (⊥ b)", "relative_intensity": 27, "raman_active": false, "kinetic_energy": "F 64%, Mg 27%"}, {"frequency_cm-1": 337, "symmetry": "Au (∥ b)", "relative_intensity": 56, "raman_active": false, "kinetic_energy": "F 68%, Mg 25%"}, {"frequency_cm-1": 339, "symmetry": "Ag", "relative_intensity": null, "raman_active": true, "kinetic_energy": "F 98%"}, {"frequency_cm-1": 341, "symmetry": "Au (∥ b)", "relative_intensity": 2, "raman_active": false, "kinetic_energy": "F 90%"}, {"frequency_cm-1": 344, "symmetry": "Bg", "relative_intensity": null, "raman_active": true, "kinetic_energy": "F 98%"}, {"frequency_cm-1": 346, "symmetry": "Bu (⊥ b)", "relative_intensity": 2, "raman_active": false, "kinetic_energy": "F 74%"}, {"frequency_cm-1": 346, "symmetry": "Ag", "relative_intensity": null, "raman_active": true, "kinetic_energy": "F 99%"}, {"frequency_cm-1": 351, "symmetry": "Bg", "relative_intensity": null, "raman_active": true, "kinetic_energy": "F 99%"}, {"frequency_cm-1": 354, "symmetry": "Au (∥ b)", "relative_intensity": 0, "raman_active": false, "kinetic_energy": "F 68%, Mg 31%"}, {"frequency_cm-1": 355, "symmetry": "Ag", "relative_intensity": null, "raman_active": true, "kinetic_energy": "F 99%"}, {"frequency_cm-1": 366, "symmetry": "Au (∥ b)", "relative_intensity": 0, "raman_active": false, "kinetic_energy": "F 94%"}, {"frequency_cm-1": 379, "symmetry": "Bu (⊥ b)", "relative_intensity": 10, "raman_active": false, "kinetic_energy": "F 85%"}, {"frequency_cm-1": 379, "symmetry": "Ag", "relative_intensity": null, "raman_active": true, "kinetic_energy": "F 95%"}, {"frequency_cm-1": 381, "symmetry": "Bg", "relative_intensity": null, "raman_active": true, "kinetic_energy": "F 93%"}, {"frequency_cm-1": 382, "symmetry": "Au (∥ b)", "relative_intensity": 0, "raman_active": false, "kinetic_energy": "F 86%"}, {"frequency_cm-1": 386, "symmetry": "Bu (⊥ b)", "relative_intensity": 3, "raman_active": false, "kinetic_energy": "F 89%"}, {"frequency_cm-1": 387, "symmetry": "Ag", "relative_intensity": null, "raman_active": true, "kinetic_energy": "F 95%"}, {"frequency_cm-1": 389, "symmetry": "Bg", "relative_intensity": null, "raman_active": true, "kinetic_energy": "F 84%, Al 15%"}, {"frequency_cm-1": 400, "symmetry": "Bu (⊥ b)", "relative_intensity": 10, "raman_active": false, "kinetic_energy": "F 67%, Al 18%"}, {"frequency_cm-1": 401, "symmetry": "Bg", "relative_intensity": null, "raman_active": true, "kinetic_energy": "F 76%, Al 15%"}, {"frequency_cm-1": 407, "symmetry": "Bg", "relative_intensity": null, "raman_active": true, "kinetic_energy": "F 81%, Al 18%"}, {"frequency_cm-1": 408, "symmetry": "Ag", "relative_intensity": null, "raman_active": true, "kinetic_energy": "F 85%"}, {"frequency_cm-1": 408, "symmetry": "Au (∥ b)", "relative_intensity": 0, "raman_active": false, "kinetic_energy": "F 87%"}, {"frequency_cm-1": 410, "symmetry": "Ag", "relative_intensity": null, "raman_active": true, "kinetic_energy": "F 81%, Al 18%"}, {"frequency_cm-1": 423, "symmetry": "Au (∥ b)", "relative_intensity": 2, "raman_active": false, "kinetic_energy": "F 70%, Al 17%"}, {"frequency_cm-1": 423, "symmetry": "Bu (⊥ b)", "relative_intensity": 17, "raman_active": false, "kinetic_energy": "F 72%"}, {"frequency_cm-1": 424, "symmetry": "Ag", "relative_intensity": null, "raman_active": true, "kinetic_energy": "F 90%"}, {"frequency_cm-1": 439, "symmetry": "Au (∥ b)", "relative_intensity": 0, "raman_active": false, "kinetic_energy": "F 96%"}, {"frequency_cm-1": 443, "symmetry": "Bg", "relative_intensity": null, "raman_active": true, "kinetic_energy": "F 82%, Ca 17%"}, {"frequency_cm-1": 444, "symmetry": "Ag", "relative_intensity": null, "raman_active": true, "kinetic_energy": "F 90%"}, {"frequency_cm-1": 454, "symmetry": "Bu (⊥ b)", "relative_intensity": 16, "raman_active": false, "kinetic_energy": "F 90%"}, {"frequency_cm-1": 461, "symmetry": "Bu (⊥ b)", "relative_intensity": 17, "raman_active": false, "kinetic_energy": "F 52%, Mg 30%, Al 16%"}, {"frequency_cm-1": 465, "symmetry": "Bg", "relative_intensity": null, "raman_active": true, "kinetic_energy": "F 92%"}, {"frequency_cm-1": 466, "symmetry": "Au (∥ b)", "relative_intensity": 2, "raman_active": false, "kinetic_energy": "F 63%, Mg 25%"}, {"frequency_cm-1": 492, "symmetry": "Bu (⊥ b)", "relative_intensity": 22, "raman_active": false, "kinetic_energy": "Mg 56%, F 41%"}, {"frequency_cm-1": 505, "symmetry": "Au (∥ b)", "relative_intensity": 0, "raman_active": false, "kinetic_energy": "Mg 48%, F 48%"}, {"frequency_cm-1": 547, "symmetry": "Ag", "relative_intensity": null, "raman_active": true, "kinetic_energy": "F 74%, Al 25%", "motion": "stretches Al–F"}, {"frequency_cm-1": 548, "symmetry": "Bg", "relative_intensity": null, "raman_active": true, "kinetic_energy": "F 72%, Al 27%", "motion": "stretches Al–F"}, {"frequency_cm-1": 549, "symmetry": "Bu (⊥ b)", "relative_intensity": 10, "raman_active": false, "kinetic_energy": "F 64%, Al 33%", "motion": "stretches Al–F"}, {"frequency_cm-1": 552, "symmetry": "Au (∥ b)", "relative_intensity": 32, "raman_active": false, "kinetic_energy": "F 65%, Al 32%", "motion": "stretches Al–F"}, {"frequency_cm-1": 576, "symmetry": "Ag", "relative_intensity": null, "raman_active": true, "kinetic_energy": "F 67%, Al 33%", "motion": "stretches Al–F"}, {"frequency_cm-1": 578, "symmetry": "Bg", "relative_intensity": null, "raman_active": true, "kinetic_energy": "F 69%, Al 31%", "motion": "stretches Al–F"}, {"frequency_cm-1": 584, "symmetry": "Bu (⊥ b)", "relative_intensity": 30, "raman_active": false, "kinetic_energy": "F 52%, Al 47%", "motion": "stretches Al–F"}, {"frequency_cm-1": 585, "symmetry": "Au (∥ b)", "relative_intensity": 51, "raman_active": false, "kinetic_energy": "F 70%, Al 26%", "motion": "stretches Al–F"}, {"frequency_cm-1": 591, "symmetry": "Bu (⊥ b)", "relative_intensity": 55, "raman_active": false, "kinetic_energy": "F 71%, Al 27%", "motion": "stretches Al–F"}, {"frequency_cm-1": 618, "symmetry": "Ag", "relative_intensity": null, "raman_active": true, "kinetic_energy": "Al 50%, F 49%", "motion": "stretches Al–F"}, {"frequency_cm-1": 623, "symmetry": "Au (∥ b)", "relative_intensity": 5, "raman_active": false, "kinetic_energy": "Al 53%, F 45%", "motion": "stretches Al–F"}, {"frequency_cm-1": 634, "symmetry": "Bg", "relative_intensity": null, "raman_active": true, "kinetic_energy": "Al 54%, F 44%", "motion": "stretches Al–F"}, {"frequency_cm-1": 639, "symmetry": "Bu (⊥ b)", "relative_intensity": 100, "raman_active": false, "kinetic_energy": "Al 58%, F 42%", "motion": "stretches Al–F"}, {"frequency_cm-1": 657, "symmetry": "Bg", "relative_intensity": null, "raman_active": true, "kinetic_energy": "Al 57%, F 42%", "motion": "stretches Al–F"}, {"frequency_cm-1": 658, "symmetry": "Ag", "relative_intensity": null, "raman_active": true, "kinetic_energy": "Al 61%, F 39%", "motion": "stretches Al–F"}, {"frequency_cm-1": 672, "symmetry": "Au (∥ b)", "relative_intensity": 1, "raman_active": false, "kinetic_energy": "Al 57%, F 39%", "motion": "stretches Al–F"}]}, "structure": {"cell": {"a": 13.57, "b": 5.198, "c": 14.58, "beta": 92.08}, "sites": [["Ba", "8f", 0.192, 0.4618, 0.1179], ["Ca", "4e", 0, 0.938, 0.25], ["Mg", "4a", 0, 0, 0], ["Al", "8f", 0.116, 0.4949, 0.3785], ["F", "8f", 0.0072, 0.4403, 0.6592], ["F", "8f", 0.0663, 0.0522, 0.1192], ["F", "8f", 0.0783, 0.3124, 0.4765], ["F", "8f", 0.1124, 0.2114, 0.9492], ["F", "8f", 0.1271, 0.218, 0.3063], ["F", "8f", 0.1587, 0.3017, 0.7847], ["F", "8f", 0.2406, 0.459, 0.422]], "relaxed_in": "r²SCAN", "starting_structure": "a measured one from the Crystallography Open Database"}, "ground_state": {"method": "r²SCAN", "program": "dft", "energy_above_hull_meV_per_atom": 0, "magnetic_order": "none"}, "notes_on_the_results": {"notes": ["The Born charges, as means over directions and each element's atoms, are 2.64 for Ba, 2.38 for Ca, 2.08 for Mg, 2.82 for Al and −1.10 for F. A line's dipole needn't follow from the mean Born charges, since their principal values run from −1.45 to −0.76 for F."]}, "run_times": {"this_property": ["r²SCAN DFPT Γ-point phonons, permittivity and Born charges with their ground state (40 atoms, 24 k-points, further k-points of its own for the field's response): 3.2 min on 16 vCPUs (AMD EPYC)."]}}